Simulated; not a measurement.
{"formula": "KZn(HPO4)(H2PO4)·H2O", "space_group": "P-1", "property": "surface energy and band edges", "of": {"face": "(1 1 0)", "termination": "H (out of HO), with H (out of HO) at 0.60 Å, O (out of HO) at 0.88 Å, K at 1.22 Å, O (out of HO) at 1.50 Å and H2PO at 2.08 Å beneath it as cut"}, "method": {"name": "r²SCAN on a slab, with HSE06 for the band edges that are marked so", "program": "dft", "known_error": "In our tests on ten faces, ionisation energies were on average 0.4 eV off in HSE06 and 0.8 in r²SCAN, and up to 1.1 and 1.7 too low (MgO), and seven faces' affinities 0.3 and 0.4 eV off on average, and up to 0.9 and 1.2; the surface energy is untested."}, "notes": ["The cut isn't flat, but goes round some atoms.", "The slab is bare and stoichiometric. A learned potential (PET-OMat) chose its cut and starting positions, from which r²SCAN relaxed it, with its middle held. A reconstruction may have been missed.", "The remaining notes are on the crystal's structure and ground state.", "The gap in r²SCAN is typically 20 to 30% too narrow, by our tests."], "caution": "The crystal's structure or ground state is in some doubt; see the notes after the results.", "values": {"surface_energy_J_per_m2": 0.29, "ionisation_energy_eV": 5.8, "electron_affinity_eV": 0.54, "ionisation_energy_hse06_eV": 6.69, "electron_affinity_hse06_eV": 0.18, "tensile_surface_stress_averaged_over_directions_N_per_m": 0.2, "outer_atoms_move_out_from_slab_middle_A": {"H": 0.03}}, "structure": {"cell": {"a": 7.576, "b": 7.809, "c": 7.928, "alpha": 64.64, "beta": 84.81, "gamma": 72.64}, "sites": [["K", "2i", 0.1374, 0.2776, 0.2202], ["Zn", "2i", 0.2595, 0.7321, 0.03], ["H", "2i", 0.1429, 0.7861, 0.4314], ["H", "2i", 0.2034, 0.4209, 0.5703], ["H", "2i", 0.4436, 0.8323, 0.2748], ["H", "2i", 0.4729, 0.7977, 0.542], ["H", "2i", 0.4576, 0.0203, 0.7318], ["P", "2i", 0.0804, 0.1792, 0.7405], ["P", "2i", 0.3799, 0.5488, 0.7452], ["O", "2i", 0.0298, 0.6993, 0.1578], ["O", "2i", 0.0479, 0.9007, 0.3351], ["O", "2i", 0.1615, 0.3122, 0.5608], ["O", "2i", 0.2359, 0.0036, 0.86], ["O", "2i", 0.2594, 0.5655, 0.9068], ["O", "2i", 0.2623, 0.585, 0.5807], ["O", "2i", 0.436, 0.932, 0.3218], ["O", "2i", 0.4747, 0.6546, 0.1865], ["O", "2i", 0.4843, 0.7133, 0.6812]], "relaxed_in": "r²SCAN", "starting_structure": "a measured one from the Crystallography Open Database", "slab": {"atoms": 108, "thickness_A": 17.5, "surface_cell": {"a": 7.93, "b": 9.11, "gamma": 107.0}}}, "ground_state": {"method": "r²SCAN", "program": "dft", "energy_above_hull_meV_per_atom": 0, "magnetic_order": "none"}, "notes_on_the_results": {"notes": ["Relaxing forms new H–O bonds of 1.03 Å in place of severed ones.", "The cut breaks 8.7 K–O (2.85 to 3.07 Å) bonds per nm², besides 2.9 H–O (1.51 Å) contacts and 2.9 H···O (1.89 Å) hydrogen bonds, for the two new faces together.", "The remaining notes are on the crystal's structure and ground state.", "Learned potentials relaxed some other structures of this formula and put them higher, and DFT didn't calculate them, so one may still be lower."]}, "run_times": {"this_property": ["The learned potential PET-OMat, first guess at the structure, which DFT may not use (36 atoms): 13 s on 4 vCPUs (AMD EPYC).", "The learned potential PET-OMat, screening and relaxations of candidate slabs, 4 runs: from 3.7 min (at most 128 atoms, 1 face) to 32 min (at most 128 atoms, 13 faces) on 16 vCPUs (AMD EPYC), summing to 52 min.", "r²SCAN relaxation in a fixed cell, 6 runs (cell with vacuum): from 39 s (72 atoms, 9 k-points, 10 steps) to 69 s (108 atoms, 9 k-points, 14 steps) on 16 vCPUs (AMD EPYC), summing to 5.5 min.", "r²SCAN single point, 12 runs: from 7 s (36 atoms, 36 k-points) to 32 s (108 atoms, 9 k-points, cell with vacuum) on 16 vCPUs (AMD EPYC), summing to 3.2 min.", "r²SCAN single point with band energies, 4 runs: from 5 s (36 atoms, 3×3×3 k-mesh, bands at 1 k-point) to 63 s (108 atoms, 9 k-points, bands at 20 k-points, cell with vacuum) on 16 vCPUs (AMD EPYC), summing to 3.0 min.", "r²SCAN single point with band energies (36 atoms, 18 k-points, bands at 1 k-point): 19 s on 4 vCPUs (AMD EPYC).", "HSE06 single point, 4 runs: from 20 s (36 atoms, 18 k-points) to 66 s (72 atoms, 4 k-points, cell with vacuum) on 16 vCPUs, summing to 3.4 min.", "Together these used 18 vCPU-hours.", "These runs were for 3 cuts of its faces together."]}}